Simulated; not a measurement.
{"formula": "Mo2GaB", "space_group": "P6_3/mmc", "property": "electric field gradients and quadrupole couplings", "method": {"name": "r²SCAN", "program": "dft", "known_error": "In our tests on 74 crystals, 83 quadrupole couplings of various elements lay typically 10% from the measured ones, and within 25% four times in five, though small ones can be far off."}, "notes": ["The gradients are for atoms at rest. Vzz is the tensor's principal value of largest size. A coupling is the size of eQVzz/h, for the isotope's tabulated quadrupole moment Q (Stone, IAEA, INDC(NDS)-0833, 2021)."], "caution": "Some of these results are doubtful; see the notes after them.", "values": {"sites": {"Mo": {"Vzz_1e21_V_per_m2": 1.54, "asymmetry": 0.0, "isotope": "95Mo", "quadrupole_coupling_size_MHz": 0.821, "highest_NQR_line_MHz": 0.246}, "Ga": {"Vzz_1e21_V_per_m2": -9.91, "asymmetry": 0.0, "Vzz_axis": "along c", "isotope": "69Ga", "quadrupole_coupling_size_MHz": 41.0, "highest_NQR_line_MHz": 20.5}, "B": {"Vzz_1e21_V_per_m2": -0.11, "asymmetry": 0.0, "isotope": "11B", "quadrupole_coupling_size_MHz": 0.107, "highest_NQR_line_MHz": 0.053}}}, "structure": {"cell": {"a": 3.137, "c": 12.699}, "sites": [["Mo", "4f", "1/3", "2/3", 0.5935], ["Ga", "2c", "1/3", "2/3", 0.25], ["B", "2a", 0, 0, 0]], "relaxed_in": "r²SCAN", "starting_structure": "a calculated one from the Open Quantum Materials Database"}, "ground_state": {"method": "r²SCAN", "program": "dft", "energy_above_hull_meV_per_atom": 97, "magnetic_order": "none"}, "notes_on_the_results": {"notes": ["By Löwdin's projections, Ga's p orbital along the axis of Vzz holds 0.87 electrons, and the two across it 0.65 each on average. These counts move charge from anions to cations, so they compare only between sites with like neighbours, and to about 0.03 electron. In our tests such counts followed large changes of a gradient, but not always those of about 10%.", "At Mo and B, a coarser mesh of k-points may change the gradient by up to a quarter, or by 0.04 × 10²¹ V/m² where it is small."]}, "run_times": {"this_property": ["r²SCAN single point with electric field gradients (8 atoms, 4,732 k-points): 8 s on 16 vCPUs (AMD EPYC).", "r²SCAN single point with electric field gradients (8 atoms, 2,000 k-points): 10 s on 4 vCPUs (AMD EPYC).", "r²SCAN single point (8 atoms, 1,024 k-points): 12 s on 4 vCPUs (AMD EPYC).", "Together these used 3.6 vCPU-minutes."]}}